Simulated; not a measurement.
{"formula": "GdCo9Si4", "space_group": "I4/mcm", "property": "Bader charges", "method": {"name": "r²SCAN, with Bader's analysis of the density", "program": "our DFT code", "known_error": "In our tests on over 100 crystals, our DFT code's and VASP's mean charges of an element differed by 0.01 e in the median, and by about 0.3 e at most, in perchlorates, where our DFT code's match a calculation with all the electrons."}, "notes": ["Sites are numbered by element in the order of the structure's list, and are given only where an element's atoms differ by 0.05 e or more.", "A Bader charge is not an oxidation state: in a salt it's usually smaller, and in an alloy it also counts how the atoms share the space.", "Our own script averages the atoms' charges, and gives any maximum of the density on a bond between two like atoms of a non-metal or metalloid to those atoms.", "Electrons between the atoms, as in an electride, count as an atom's unless the density has a maximum there.", "The remaining notes are on the crystal's structure and ground state.", "r²SCAN puts the magnetic metals Cr, Fe and Co too low in energy beside many of their compounds, so one that has been made can seem unstable, most of all where that element is among its competing phases.", "r²SCAN can give a metal moments that are too large, or that the real one lacks, and can choose the wrong order."], "caution": "The crystal's structure or ground state is in some doubt; see the notes after the results.", "values": {"mean_charges_e": {"Gd": 1.69, "Co": -0.26, "Si": 0.16}, "charges_of_unlike_sites_e": {"Co1": -0.39, "Co2": -0.13, "Co3": -0.35}, "mean_basin_volumes_Å3": {"Gd": 16.0, "Co": 11.6, "Si": 12.2}}, "structure": {"cell": {"a": 7.657, "c": 11.545}, "sites": [["Gd", "4a", 0, 0, 0.25], ["Co", "4d", 0, 0.5, 0], ["Co", "16k", 0.0682, 0.1961, 0], ["Co", "16l", 0.1291, 0.6291, 0.3196], ["Si", "16l", 0.1674, 0.6674, 0.1248]], "relaxed_in": "r²SCAN", "starting_structure": "a calculated one from the Materials Project"}, "ground_state": {"method": "r²SCAN", "program": "our DFT code", "energy_above_hull_meV_per_atom": 5, "magnetic_order": "ferromagnetic", "kind_of_order_is_decided_in_this_method": false}, "notes_on_the_results": {"notes": ["The remaining notes are on the crystal's structure and ground state.", "The magnetic order is undecided, since the lowest states are too close to rank with confidence."]}, "run_times": {"this_property": ["Our DFT code, r²SCAN single point with Bader charges (28 atoms, 7×7×7 k-mesh, spin-polarised): 2.1 min on 16 vCPUs (Intel Xeon)."]}}